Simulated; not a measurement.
{"formula": "Ba4Pa3VO12", "space_group": "Im-3m", "property": "magnetic ground state among collinear orders", "method": {"name": "r²SCAN", "program": "dft", "known_error": "On oxides and halides that come out as metals without a U in our tests, it told rightly whether a magnet has a net moment or is an antiferromagnet in 25 of 44, and gave moments to 32 of 38 that have no magnetic order. Its competing phases and elements may have used any of our builds. Put on one zero, their energies agreed within 0.13 meV per atom in nine of ten, but about one magnetic run in fifty ended in another state."}, "notes": ["The moments are spins alone, and a site's is that within a sphere whose radius is about 0.4 of its atom's shortest bond.", "The values with spin–orbit coupling rest on a further run, with no atom moved and the spins started along c. All the others leave it out.", "The polarisation is averaged over about 0.1 eV.", "Few compounds of Pa have been made, so a missing competing phase is likelier than usual.", "Without a U, r²SCAN can turn an insulating oxide or halide with moments into a metal.", "r²SCAN can give a metal moments that are too large, or that the real one lacks, and can choose the wrong order."], "caution": "Some of these results are doubtful; see the notes after them.", "structure": {"cell": {"a": 8.74}, "sites": [["Ba", "8c", 0.25, 0.25, 0.25], ["Pa", "6b", 0, 0.5, 0.5], ["V", "2a", 0, 0, 0], ["O", "12d", 0.25, 0, 0.5], ["O", "12e", 0.2525, 0, 0]], "relaxed_in": "r²SCAN", "starting_structure": "a calculated one from the Alexandria database"}, "values": {"magnetic_order": "ferromagnetic", "kind_of_order_is_decided_in_this_method": true, "net_moment_μB_per_formula_unit": 4.0, "magnetisation_T": 0.14, "site_moments_μB": {"Pa": 0.27, "V": 2.2}, "spin_polarisation_at_fermi_level_percent": 100, "whole_band_gap_of_the_insulating_spin_eV": 4.35, "with_spin_orbit": {"sizes_of_spin_moments_μB": {"Pa": 0.24, "V": 2.2}, "net_spin_moment_μB_per_formula_unit": 3.88}, "without_it_on_the_same_k_points": {"sizes_of_spin_moments_μB": {"Pa": 0.27, "V": 2.2}, "net_spin_moment_μB_per_formula_unit": 4.0}, "list_of_orders": [{"order": "parallel spins", "energy_meV_per_magnetic_atom": 0}, {"order": "spins opposed in half of the V–V pairs at 7.57 Å", "energy_meV_per_magnetic_atom": 6.0}, {"order": "spins opposed in 3/4 of the V–V pairs at 7.57 Å", "energy_meV_per_magnetic_atom": 14.0}, {"order": "spins opposed in all of the V–V pairs at 7.57 Å", "energy_meV_per_magnetic_atom": 26}]}, "ground_state": {"method": "r²SCAN", "program": "dft", "energy_above_hull_meV_per_atom": 77}, "notes_on_the_results": {"notes": ["By their coarse meshes of k-points, the list's energies can be several meV off.", "The pairs that O bridges at over 140° are Pa–O–Pa at 4.37 Å (180°); and Pa–O–V at 4.37 Å (180°).", "This is the lowest state found from nine collinear starts. The list's distances and energies, per V, are from rougher runs with fewer k-points, on the structure relaxed from parallel spins. With the full k-points, and relaxed only where that promised a gain, the best other state lies 6.0 meV per V higher. The list leaves out the state without moments, which lies at +2503.", "The V ions lie on a symmetry axis and, by a rough count from the net moment, may have their d level partly filled. Uniform strains that split it led to no clearly lower state, but no run started from a Jahn–Teller distortion that alternates from ion to ion. So r²SCAN could have missed a gap that needs such a distortion, or an order of the orbitals or charges.", "The ground state's Fermi level lies about 0.1 eV above a gap of about 0.5 eV, with 1 electron between them for every 20 atoms, and about 0.2 eV below a gap of about 0.4 eV, with 2 holes between them for every 20 atoms. It is a half-metal, with its gap in the minority spin. r²SCAN puts the filled 5f levels of protactinium too high and the empty ones too low, which can close a gap, and then makes its magnetic order and spin polarisation unreliable."]}}